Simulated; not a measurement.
{"formula": "SrTiO3", "space_group": "Pm-3m", "property": "a dopant's or impurity's charge states, levels and formation energy", "of": {"defect": "Nb on Sr's site"}, "series": ["Guests on Sr's site in SrTiO3 (Pm-3m)", "Nb on Sr's site in different crystals"], "results": {"r²SCAN": {"method": {"name": "r²SCAN supercell at one k-point, searched from several starting structures in PBEsol, corrected for its size, and set against HSE06's band edges, with the energies of the states that are stable or nearly so from a larger supercell of 130 atoms", "program": "VASP 6.6.1 for the supercells and the alignment of the band edges, and our DFT code for the host's permittivities, gap in HSE06 and competing phases, with our own scripts for the search, the relaxations and the size correction", "known_error": "As it's run here, against 33 measured levels of 4d and 5d metals on a site (21 in Si or Ge), this method was 0.18 eV off on average, or 14% of the gap (35% at worst), and mostly too high, where guessing mid-gap is 26% off. Any that it didn't find in the gap (5) count as at its edge. That passed our mark. The tests of the method as it's run here weren't blind: the calculation, and our rules for which values count, were refined after results on those cases had been seen, though nothing was fitted to them. Formation energies were checked only for 8 interstitial 3d metals in Si, and were 0.43 eV (16%) from measured ones on average, and mostly too low.", "formation_energies": "They are VASP's, all lowered by 0.06 eV, which is our DFT code's difference from it on single points at a charge of +3, each with its own elements. That is because VASP's PAW files here are lighter."}, "values": {"host_band_gap_in_HSE06_eV": 3.33, "stable_charges": [3, 2, 1], "further_charges_may_be_stable": true, "transition_levels": [{"charges": "+3/+2", "above_valence_band_eV": 2.93, "below_conduction_band_eV": 0.4}, {"charges": "+2/+1", "above_valence_band_eV": null, "below_conduction_band_eV": null}], "formation_energy_with_fermi_level_at_valence_band_top_eV": {"+3": -7.55, "+2": -4.62, "+1": null}, "formation_energy_with_fermi_level_in_mid_gap_eV": -2.55, "growth_for_these_energies": {"favours_the_defect": "most", "chemical_potentials_from_elements_at_0_K_eV": {"Nb": -0.19, "Sr": -2.83}, "in_equilibrium_with": ["solid TiNb₃O₆ from the Materials Project", "solid Sr₂Ti₁₃O₂₂ (structure by analogy)", "solid SrTi₁₁O₂₀ from the Materials Project"]}, "unpaired_electrons": {"+3": 0, "+2": 1}}, "bader_charges": {"method": "Bader's partition of r²SCAN's density in our DFT code, on VASP's structures and spins, in units of e. They are usually much smaller than formal charges.", "by_the_cell's_charge": {"+3": {"guest": 2.84, "atom_that_it_replaces": 1.63, "nearest_neighbours": [{"element": "O", "count": 6, "mean_charge": -1.27, "in_the_perfect_crystal": -1.32}]}, "+2": {"guest": 2.43, "atom_that_it_replaces": 1.63, "nearest_neighbours": [{"element": "O", "count": 6, "mean_charge": -1.29, "in_the_perfect_crystal": -1.32}]}}}, "second_code": {"method": "Our DFT code repeated the stable states in r²SCAN as single points on VASP's structures and spins, with its own PAW files and its own energies of the elements. It then searched each for a lower electronic state, with the spin free and the atoms held. The structures, the band edges, any change in a larger supercell and any hydrogen-like estimate are taken from the first calculation, so those aren't checked.", "levels_above_valence_band": {"(+3/+2)": {"VASP_eV": 2.93, "dft_eV": 2.94, "difference_as_percent_of_the_gap": 0.2}}, "formation_energy_from_the_elements_in_mid_gap": {"VASP_eV": 0.15, "dft_eV": 0.09, "difference_as_percent": -37.2}, "search_by_charge": {"+3": "It found no state more than 0.05 eV lower.", "+2": "It found no state more than 0.05 eV lower."}}}, "HSE06": {"method": {"name": "HSE06 supercell at one k-point, with the atoms relaxed from where r²SCAN left them after a search in PBEsol, and also from where the other hybrid did, and corrected for its size, with r²SCAN's changes of energy in a larger supercell of 130 atoms", "program": "Our DFT code, after the semilocal runs in VASP 6.6.1, with our own scripts for the search, the relaxations and the size correction", "known_error": "As it's run here, against 33 measured levels of 4d and 5d metals on a site (21 in Si or Ge), this method was 0.12 eV off on average, or 10% of the gap (32% at worst), and mostly too high, where guessing mid-gap is 26% off. Any that it didn't find in the gap (6) count as at its edge. That passed our mark. The tests of the method as it's run here weren't blind: the calculation, and our rules for which values count, were refined after results on those cases had been seen, though nothing was fitted to them."}, "values": {"host_band_gap_eV": 3.33, "stable_charges": [3, 2, 1, 0], "further_charges_may_be_stable": true, "transition_levels": [{"charges": "+3/+2", "above_valence_band_eV": 2.76, "below_conduction_band_eV": 0.57}, {"charges": "+2/+1", "above_valence_band_eV": 3.31, "below_conduction_band_eV": 0.02}, {"charges": "+1/0", "above_valence_band_eV": null, "below_conduction_band_eV": null}]}}, "DD-RSH-CAM": {"method": {"name": "DD-RSH-CAM supercell at one k-point, with the atoms relaxed from where r²SCAN left them after a search in PBEsol, and also from where the other hybrid did, and corrected for its size, with r²SCAN's changes of energy in a larger supercell of 130 atoms", "program": "Our DFT code, after the semilocal runs in VASP 6.6.1, with our own scripts for the search, the relaxations and the size correction", "known_error": "As it's run here, against 31 measured levels of 4d and 5d metals on a site (21 in Si or Ge), this method was 0.17 eV off on average, or 13% of the gap (32% at worst), and mostly too high, where guessing mid-gap is 25% off. Any that it didn't find in the gap (6) count as at its edge. That passed our mark. It gave no value for 2 more. The tests of the method as it's run here weren't blind: the calculation, and our rules for which values count, were refined after results on those cases had been seen, though nothing was fitted to them."}, "values": {"host_band_gap_eV": 4.27, "stable_charges": [3, 2, 1, 0], "further_charges_may_be_stable": true, "transition_levels": [{"charges": "+3/+2", "above_valence_band_eV": 3.05, "below_conduction_band_eV": 1.22}, {"charges": "+2/+1", "above_valence_band_eV": 3.71, "below_conduction_band_eV": 0.56}, {"charges": "+1/0", "above_valence_band_eV": null, "below_conduction_band_eV": null}]}}}, "agreement": "The functionals r²SCAN, HSE06 and DD-RSH-CAM agree that this defect can turn positive (a donor level), but not on its charges: in r²SCAN it is stable at a charge of +3, +2 and +1; in HSE06 and DD-RSH-CAM at +3, +2, +1 and 0. A level counts here however deep it is, and needn't dope the crystal. In r²SCAN a state at a disputed charge isn't counted, so that difference may not be real. Further charges may be stable in each. Of the levels that can be compared, (+3/+2) differs most: r²SCAN, HSE06 and DD-RSH-CAM put it 88%, 83% and 71% of the way up their gaps, and differ by 17% of the gap. Levels that aren't settled in r²SCAN, HSE06 and DD-RSH-CAM are left out of this comparison, and may differ more. These results aren't independent: the hybrids start from r²SCAN's structures and spins, or from each other's, and try no other charge, and r²SCAN takes HSE06's band edges.", "formation_energy_from_the_elements_in_mid_gap": {"about": "The guest comes from its element at 0 K, and any atom that it replaces returns to its own, so no compound limits their chemical potentials. The Fermi level is in the middle of HSE06's gap, and each method has its own lowest charge there. The elements have r²SCAN's structures and magnetic orders in each method, but for weak moments and moves worth under 0.05 eV, and any change that r²SCAN found in a larger supercell is added in each. Unless it's noted otherwise, the r²SCAN and rev-vdW-DF2 values are VASP's, shifted by our DFT code's difference from it on single points in r²SCAN. The HSE06 value comes from the same code and supercells as its levels, with no dispersion forces. The rev-vdW-DF2 value comes from single points in VASP on r²SCAN's structures and spins, at each charge within 0.5 eV of the lowest in r²SCAN. HSE06's and rev-vdW-DF2's formation energies haven't been checked against measurements. HSE06's value rests on elemental Nb, and a hybrid is poorly suited to a metal with partly filled d bands.", "r²SCAN": {"program": "VASP, shifted towards our DFT code", "charge": 3, "energy_eV": 0.09}, "HSE06": {"program": "our DFT code", "charge": 3, "energy_eV": -0.11, "by_charge_with_fermi_level_at_valence_band_top_eV": {"+3": -5.1, "+2": -2.34, "+1": 0.97}}, "rev-vdW-DF2": {"program": "VASP, shifted towards our DFT code", "charge": 3, "energy_eV": 0.26}, "agreement": {"on_the_sign": "they disagree", "spread_eV": 0.37, "spread_as_percent_of_the_mean_size": 241}}, "explaining_quantities": {"about": "These are for the first supercell, and the charges that came out stable, except those whose energy is only an estimate. Each functional relaxes from the last one's structure, and stops once it's predicted to gain under 8 meV more (16 in r²SCAN, after its first step), so distances may be a few hundredths of an Å off its own minimum, or still the last one's. One k-point can split bonds that should be equal, by as much as 6% for a soft centre in a narrow gap, and so a splitting of that size doesn't show a real distortion. A guest's move off its site may be false too. Orbitals are Kohn–Sham ones at the supercell's one k-point, which misses the band edges, and count from that functional's own valence-band top with no correction for the cell's charge, so they aren't transition levels. The nearest atoms needn't all be bonded.", "host_band_edges_on_r²SCAN's_structure_with_the_mean_potentials_aligned": {"r²SCAN": {"valence_band_top_eV": 0.0, "conduction_band_bottom_eV": 2.24}, "HSE06": {"valence_band_top_eV": -0.7, "conduction_band_bottom_eV": 2.63}}, "r²SCAN": {"moments_and_shares": "within VASP's atomic spheres", "nearest_atoms_of_the_replaced_atom_Å": {"O": [2.76, 2.76, 2.76, 2.76, 2.76, 2.76, 2.76, 2.76, 2.76, 2.76, 2.76, 2.76]}, "by_charge": {"+3": {"nearest_atoms_Å": {"O": [1.96, 1.99, 2.0, 2.12, 2.13, 2.16, 3.11, 3.15, 3.19], "Ti": [2.96, 3.27, 3.28]}, "guest_off_its_site_Å": 0.59, "largest_move_of_a_host_atom_Å": 0.89, "the_cell's_moment_μB": 0, "highest_filled_orbital": {"eV": -0.41, "percent_on_the_guest": 0}, "lowest_empty_orbital": {"eV": 2.63, "percent_on_the_guest": 2}}, "+2": {"nearest_atoms_Å": {"O": [2.04, 2.08, 2.1, 2.12, 2.2, 2.22, 3.24], "Ti": [2.95, 2.96, 3.22, 3.25], "Sr": [3.26]}, "guest_off_its_site_Å": 0.84, "largest_move_of_a_host_atom_Å": 0.55, "the_cell's_moment_μB": 1, "moment_on_the_guest_μB": 0.73, "highest_filled_orbital": {"eV": 1.83, "percent_on_the_guest": 75}, "lowest_empty_orbital": {"eV": 2.6, "percent_on_the_guest": 8}}}}, "HSE06": {"moments_and_shares": "Hirshfeld's and Voronoi's, in our DFT code", "nearest_atoms_of_the_replaced_atom_Å": {"O": [2.76, 2.76, 2.76, 2.76, 2.76, 2.76, 2.76, 2.76, 2.76, 2.76, 2.76, 2.76]}, "by_charge": {"+3": {"nearest_atoms_Å": {"O": [1.93, 1.98, 1.98, 2.1, 2.1, 2.14, 3.12, 3.17, 3.2], "Ti": [2.95, 3.27, 3.28]}, "guest_off_its_site_Å": 0.61, "largest_move_of_a_host_atom_Å": 0.92, "the_cell's_moment_μB": 0, "highest_filled_orbital": {"eV": -0.45, "percent_on_the_guest": 0}, "lowest_empty_orbital": {"eV": 3.88, "percent_on_the_guest": 2}}, "+2": {"nearest_atoms_Å": {"O": [2.01, 2.07, 2.07, 2.08, 2.21, 2.25, 3.24], "Ti": [2.96, 2.97, 3.22, 3.24], "Sr": [3.25]}, "guest_off_its_site_Å": 0.85, "largest_move_of_a_host_atom_Å": 0.56, "the_cell's_moment_μB": 1, "moment_on_the_guest_μB": 0.78, "highest_filled_orbital": {"eV": 1.91, "percent_on_the_guest": 65}, "lowest_empty_orbital": {"eV": 3.87, "percent_on_the_guest": 6}}, "+1": {"nearest_atoms_Å": {"O": [2.07, 2.17, 2.18, 2.18, 2.26, 2.27, 3.3], "Ti": [2.91, 2.91, 3.23, 3.25], "Sr": [3.26]}, "guest_off_its_site_Å": 0.86, "largest_move_of_a_host_atom_Å": 0.47, "the_cell's_moment_μB": 2, "moment_on_the_guest_μB": 1.46, "highest_filled_orbital": {"eV": 2.59, "percent_on_the_guest": 60}, "lowest_empty_orbital": {"eV": 3.82, "percent_on_the_guest": 0}}}}, "DD-RSH-CAM": {"moments_and_shares": "Hirshfeld's and Voronoi's, in our DFT code", "nearest_atoms_of_the_replaced_atom_Å": {"O": [2.76, 2.76, 2.76, 2.76, 2.76, 2.76, 2.76, 2.76, 2.76, 2.76, 2.76, 2.76]}, "by_charge": {"+3": {"nearest_atoms_Å": {"O": [1.93, 1.98, 1.98, 2.09, 2.09, 2.13, 3.12, 3.17, 3.19], "Ti": [2.94, 3.27, 3.28]}, "guest_off_its_site_Å": 0.62, "largest_move_of_a_host_atom_Å": 0.93, "the_cell's_moment_μB": 0, "highest_filled_orbital": {"eV": -0.43, "percent_on_the_guest": 0}, "lowest_empty_orbital": {"eV": 4.81, "percent_on_the_guest": 3}}, "+2": {"nearest_atoms_Å": {"O": [1.99, 2.05, 2.06, 2.07, 2.25, 2.27, 3.23], "Ti": [2.96, 2.96, 3.21, 3.24], "Sr": [3.25]}, "guest_off_its_site_Å": 0.86, "largest_move_of_a_host_atom_Å": 0.52, "the_cell's_moment_μB": 1, "moment_on_the_guest_μB": 0.8, "highest_filled_orbital": {"eV": 1.87, "percent_on_the_guest": 66}, "lowest_empty_orbital": {"eV": 4.76, "percent_on_the_guest": 19}}, "+1": {"nearest_atoms_Å": {"O": [2.07, 2.19, 2.19, 2.2, 2.28, 2.29, 3.27], "Ti": [2.92, 2.93, 3.23, 3.25], "Sr": [3.28]}, "guest_off_its_site_Å": 0.84, "largest_move_of_a_host_atom_Å": 0.44, "the_cell's_moment_μB": 2, "moment_on_the_guest_μB": 1.53, "highest_filled_orbital": {"eV": 2.57, "percent_on_the_guest": 65}, "lowest_empty_orbital": {"eV": 4.76, "percent_on_the_guest": 1}}}}}, "structure": {"host": {"relaxed_in": "r²SCAN", "relaxed_by": "our DFT code", "cell": {"a": 3.907}, "sites": [["Sr", "1a", 0, 0, 0], ["Ti", "1b", 0.5, 0.5, 0.5], ["O", "3c", 0, 0.5, 0.5]], "starting_structure": "a measured one from the Crystallography Open Database"}, "defect_in_r²SCAN": {"supercell_vectors_Å": [[3.907, 7.813, 3.907], [3.907, 3.907, -7.813], [-3.907, 7.813, -3.907]], "the_16_nearest_atoms_from_the_guest_by_charge_Å": {"+3": [["O", -1.64, -1.01, -0.33], ["O", 1.02, 0.35, -1.68], ["O", -0.39, 1.66, 1.04], ["O", 1.66, 0.3, 1.28], ["O", 1.28, -1.67, -0.3], ["O", -0.31, -1.28, 1.71], ["Ti", 1.71, -1.71, 1.71], ["O", 1.73, 2.56, -0.35], ["O", -0.38, -1.81, -2.55], ["O", -2.62, 0.36, 1.78], ["Ti", 1.56, -1.66, -2.34], ["Ti", -2.3, -1.6, 1.69], ["Ti", 1.69, 2.33, 1.6], ["O", -0.41, 2.48, -2.27], ["O", -2.56, 2.25, -0.39], ["O", -2.29, 0.36, -2.53]], "+2": [["O", -1.31, 0.0, -1.56], ["O", -0.67, 0.0, 1.97], ["O", -1.03, -1.82, 0.26], ["O", -1.06, 1.82, 0.26], ["O", 0.82, 1.49, -1.39], ["O", 0.81, -1.49, -1.43], ["Ti", -1.21, -2.05, -1.75], ["Ti", -1.21, 2.05, -1.76], ["Ti", -1.17, 1.99, 2.25], ["O", 0.87, 2.2, 2.22], ["Ti", -1.19, -1.98, 2.28], ["Sr", -3.25, 0.02, 0.27], ["O", 0.86, -2.17, 2.29], ["O", 2.66, 0.01, 2.28], ["O", 2.87, -1.98, 0.3], ["O", 3.09, 0.01, -1.72]]}}}, "notes": {"on all the methods": ["The perfect crystal gains by a distortion that a defect or a carrier set off in another calculation, so it is probably unstable at 0 K. These numbers count from the undistorted form, and a state whose cell has taken up that distortion comes out too low.", "Charges from +3 to +1 were calculated, in a supercell of 60 atoms whose images lie 9.6 Å apart. There, at one mean-value k-point, away from Γ, VASP relaxed 51 defect structures with PBEsol, and then, with r²SCAN, the best at each charge that the defect held. A relaxation stops, often at its first step in the second functional, once it is predicted to gain under 4 meV more in the first or 8 meV in the second (16 after its first step), and that gain is counted. One that runs out of steps may have up to 50 meV left. The size correction (after Kumagai and Oba) uses a static permittivity taken as over 200. In our DFT code's perturbation theory with r²SCAN a polar vibration is imaginary, at 91i cm⁻¹, so the crystal has no static permittivity of its own, and that vibration is taken as real and very soft. Of the structures in PBEsol, 36 began from random distortions, at charges of +3, +2 and +1. Where PBEsol left other forms near the best there, the lowest few were relaxed in r²SCAN too. That stage found no clearly lower state that is counted. Since the first supercell's size can decide between close structures, one more of them, at a charge of +3, was relaxed in r²SCAN in a larger one too. For the charge +3 such a structure lies 0.20 eV (6% of HSE06's gap) below the earlier choice there, and 0.18 eV below it in the first supercell. It takes that one's place in both cells. A structure that was replaced didn't go on to the hybrids, in which it could be the lower.", "Only the nearest neighbours are listed, so longer bonds may be left out.", "Every value leaves out spin–orbit coupling, which in r²SCAN narrows the host's gap by 0.02 eV (1%).", "The host was relaxed with its symmetry kept. On a coarser k-mesh that both codes took, VASP's gap with the supercell's PAW files differs from our DFT code's in HSE06 by −0.077 eV (−2.3%), and in DD-RSH-CAM by −0.089 eV (−2.1%). The conduction-band bottom is set by our DFT code's gap, so depths below it from VASP's cells would change by as much against VASP's own.", "DD-RSH-CAM's share of exact exchange comes from the electronic permittivity in r²SCAN, and wasn't made self-consistent. Fitted to the screening in the random-phase approximation on r²SCAN's bands, its inverse range is 1.43 Å⁻¹.", "The search can still miss a lower structure. In 91 settled defects of a random sample, twelve further random starting structures at each charge that they held lowered the least energy at some Fermi level by over 0.1 eV in 11, in r²SCAN's first supercell. The median of those falls was 0.4 eV (17% of the gap), and the largest 1.9 eV. Counting unstable charges too, 27 of 424 states fell by over 0.1 eV. This record's values include no such further random structures.", "To scale any error here, 0.1 eV is 3% of this crystal's gap in HSE06. The tests and other runs of ours that the methods' notes cite mostly used earlier builds of the programs."], "on r²SCAN": ["Aligned by the mean electrostatic potential, HSE06's valence-band top lies 0.70 eV below r²SCAN's, and its conduction-band bottom 0.39 eV above r²SCAN's, whose gap is 2.24 eV with the supercell's settings. Unless it is said below, a deep level stays put while those edges move, so its depth changes by that edge's shift.", "With r²SCAN, VASP also relaxed the states that are stable or nearly so in a larger supercell, of 130 atoms whose images lie 12.4 Å apart, and corrected them likewise. That changed their energies by −0.12 eV at +3 and −0.08 eV at +2. The results include those changes, while the structures and the relaxation that follows a capture are the first cell's. Any other charge takes the change of the nearest one that was repeated, or of that one's earlier structure where the larger cell chose another. Counting from the valence-band top, and with the structures that the larger cell chose, the first cell alone gave (+3/+2) at 2.90 eV; (+2/+1) not settled; (+1/0) not settled. A still larger cell might move the formation energy by up to as much again, either way.", "The level (+2/+1) isn't given: a further electron may well be held like the one before it, but this method can't show how deeply. It isn't known whether the defect can turn negative.", "At a charge of +3, it has 6 O at 1.96 to 2.16 Å, where Sr had 12 O at 2.76 Å (of which 6 O are now 3.11 to 3.43 Å away), and lies 0.6 Å off the site, and 3 O atoms have moved 0.8 to 0.9 Å towards the defect's site. At a charge of +2, with one unpaired electron and 87% of the atoms' spin on one Nb, it has 6 O at 2.04 to 2.22 Å, where Sr had 12 O at 2.76 Å (of which 6 O are now 3.24 to 3.54 Å away), and lies 0.8 Å off the site.", "At a charge of +2 the defect can capture a hole from the valence-band top, which frees 2.93 eV. Its luminescence isn't settled, since in one parabola the forces would account for under half of the relaxation within the cell (as where a bond forms or breaks, or more rarely where one k-point sets the two states' unlike orientations apart in energy). The atoms then move, by 8.9 amu^½ Å in mass-weighted distance. Any error in HSE06's gap passes into these energies. The two charges' structures weren't found in matching places and orientations, and copies that are alike in the crystal can differ in energy in this supercell at its one k-point. So the final state was relaxed again from its copy nearest the initial structure, and ended 0.08 eV higher.", "Where Nb has a partly filled d or f shell, its levels are less sure, since r²SCAN misplaces such a shell. At a charge of +1 a state with two unpaired electrons lay lowest in PBEsol, but had some of its charge in a band. So the one that was kept, with no unpaired electrons, may be an excited state, and that charge more stable than it seems.", "These further numbers aren't settled. By r²SCAN's own states, at +3, +2 and +1, (+2/+1) lies 0.39 eV inside the conduction band.", "Whether a charge more negative than +1 is stable isn't known, since that turns on an energy that this method can't give.", "These numbers aren't settled, and are only for information. With the Fermi level at the valence-band top, the formation energy came out at −1.29 eV or less at a charge of +1 and 2.04 eV or less at 0. A bound isn't a run's energy, but that of the next charge with a weakly bound carrier added.", "O₂ is taken as no richer than at 1000 K and 1 bar, and all else is at 0 K. With the Fermi level less than 2.52 eV above the valence-band top its energy is below zero, so it would form until it had pushed the Fermi level back.", "In such a compound of Ti, HSE06's gap may be too wide as well as too narrow, and the levels' depths err with it. The edges' error also passes into the formation energies of charged states, and of those with a shallow or localised carrier.", "The chemical potentials rest on energies at 0 K in r²SCAN, by our DFT code, of the elements, the host and any competing phases, each relaxed within its symmetry and searched for lower magnetic states in small cells. Those phases were picked from lists of known and predicted crystals by earlier calculations and learned potentials' estimates, so one may have been missed. Unmeasured cells that seem to be only the host with a little of the guest weren't counted.", "The potentials depend on a compound of which our lists have no measured structure. If it isn't really so stable, the defect would usually cost less."], "on HSE06": ["Our DFT code then relaxed the perfect cell and six of the defect's structures in HSE06, on the same lattice. The perfect cell's atoms hardly moved. The valence-band top is the perfect cell's highest level, moved by HSE06's step from its k-point to the true top, and the gap of 3.3 eV is HSE06's by our DFT code.", "At each structure's end our DFT code searched for a lower electronic state, with the net spin free. The atoms were held in that search, so it can miss a state that is lower only once they have moved. For the states that count it found none more than 0.03 eV lower.", "At a charge of +1 the defect was also relaxed from the structure and spin that it has in DD-RSH-CAM, which gave the state that counts, whose gain on relaxing is from there.", "With r²SCAN, VASP also relaxed the states that are stable or nearly so in a larger supercell, of 130 atoms whose images lie 12.4 Å apart, and corrected them likewise. That changed their energies by −0.12 eV at +3 and −0.08 eV at +2. HSE06 wasn't run in that cell, and its energies at those charges are given the same changes. Any other charge takes the change of the nearest one that was repeated, or of that one's earlier structure where the larger cell chose another.", "As the Fermi level rises through the gap, the defect's charge goes from +3 to +2, then +1, then 0. (+3/+2) lies 2.76 eV above the valence-band top and 0.57 eV below the conduction-band bottom. (+2/+1) lies 3.31 eV above the valence-band top and 0.02 eV below the conduction-band bottom. (+1/0) isn't settled: at a charge of 0, a further electron may well be held like the one before it, but this method can't show by how much. It isn't known whether the defect can turn negative.", "Counting from the valence-band top, the study from r²SCAN's energies, in the same gap, has (+3/+2) at 2.93 eV; (+2/+1) not settled; (+1/0) not settled. Not all of that study's levels are settled.", "At a charge of +3, it has 6 O at 1.93 to 2.14 Å, where Sr had 12 O at 2.76 Å (of which 6 O are now 3.12 to 3.48 Å away), and lies 0.6 Å off the site, and 3 O atoms have moved 0.9 Å towards the defect's site. At a charge of +2, with one unpaired electron and 79% of the atoms' spin on one Nb, it has 6 O at 2.01 to 2.25 Å, where Sr had 12 O at 2.76 Å (of which 6 O are now 3.24 to 3.57 Å away), and lies 0.9 Å off the site. At a charge of +1, with two unpaired electrons and 73% of the atoms' spin on one Nb, it has 6 O at 2.07 to 2.27 Å, where Sr had 12 O at 2.76 Å (of which 6 O are now 3.30 to 3.57 Å away), and lies 0.9 Å off the site.", "The defect's own relaxation in HSE06 gained 0.12 eV at +3, 0.62 eV at +2 and 0.03 eV at +1.", "At a charge of +2 the defect can capture a hole from the valence-band top, which frees 2.76 eV. Its luminescence isn't settled, since in one parabola the forces would account for under half of the relaxation within the cell (as where a bond forms or breaks, or more rarely where one k-point sets the two states' unlike orientations apart in energy). The atoms then move, by 9.2 amu^½ Å in mass-weighted distance. Any error in HSE06's gap passes into these energies. The two charges' structures weren't found in matching places and orientations, and copies that are alike in the crystal can differ in energy in this supercell at its one k-point. So the final state was relaxed again from its copy nearest the initial structure, and ended 0.11 eV higher.", "Where Nb has a partly filled d or f shell, its levels are less sure, since its starting structures and spins come from semilocal functionals, and a hybrid too can misplace such a shell.", "In such a compound of Ti, HSE06's gap may be too wide as well as too narrow, and the levels' depths err with it."], "on DD-RSH-CAM": ["Our DFT code then relaxed the perfect cell and six of the defect's structures in DD-RSH-CAM, on the same lattice. The perfect cell's atoms hardly moved. The valence-band top is the perfect cell's highest level, moved by DD-RSH-CAM's step from its k-point to the true top, and the gap of 4.3 eV is DD-RSH-CAM's by our DFT code. DD-RSH-CAM's share of exact exchange falls from 100% at short range to 18% at long range, which is the inverse of the crystal's electronic permittivity, and is half way between at 0.3 Å. Where a band edge is made of d levels whose shell isn't full, DD-RSH-CAM's gap can be far too wide: by 1 to 3 eV in the monoxides from MnO to NiO (Liu et al., 2020, J. Phys.: Condens. Matter 32, 015502). In our tests it is 0.7 eV too wide in TiO₂, whose shell is empty, and in LiCoO₂, whose cobalt has no moment, it is 6.5 eV where HSE06 gives 4.2.", "At each structure's end our DFT code searched for a lower electronic state, with the net spin free. The atoms were held in that search, so it can miss a state that is lower only once they have moved. For the states that count it found none more than 0.03 eV lower.", "At a charge of +1 the defect was also relaxed from the structure and spin that it has in HSE06, which gave no clearly lower state that it holds tightly.", "With r²SCAN, VASP also relaxed the states that are stable or nearly so in a larger supercell, of 130 atoms whose images lie 12.4 Å apart, and corrected them likewise. That changed their energies by −0.12 eV at +3 and −0.08 eV at +2. DD-RSH-CAM wasn't run in that cell, and its energies at those charges are given the same changes. Any other charge takes the change of the nearest one that was repeated, or of that one's earlier structure where the larger cell chose another.", "As the Fermi level rises through the gap, the defect's charge goes from +3 to +2, then +1, then 0. (+3/+2) lies 3.05 eV above the valence-band top and 1.22 eV below the conduction-band bottom. (+2/+1) lies 3.71 eV above the valence-band top and 0.56 eV below the conduction-band bottom. (+1/0) isn't settled: at a charge of 0, a further electron may well be held like the one before it, but this method can't show by how much. It isn't known whether the defect can turn negative.", "Counting from the valence-band top, the study from r²SCAN's energies, in HSE06's gap of 3.3 eV, has (+3/+2) at 2.93 eV; (+2/+1) not settled; (+1/0) not settled. That puts (+3/+2) 0.40 eV below HSE06's conduction-band bottom. Not all of that study's levels are settled.", "At a charge of +3, it has 6 O at 1.93 to 2.13 Å, where Sr had 12 O at 2.76 Å (of which 6 O are now 3.12 to 3.48 Å away), and lies 0.6 Å off the site, and 3 O atoms have moved 0.9 Å towards the defect's site. At a charge of +2, with one unpaired electron and 80% of the atoms' spin on one Nb, it has 6 O at 1.99 to 2.27 Å, where Sr had 12 O at 2.76 Å (of which 6 O are now 3.23 to 3.58 Å away), and lies 0.9 Å off the site. At a charge of +1, with two unpaired electrons and 77% of the atoms' spin on one Nb, it has 6 O at 2.07 to 2.29 Å, where Sr had 12 O at 2.76 Å (of which 6 O are now 3.27 to 3.56 Å away), and lies 0.8 Å off the site.", "The defect's own relaxation in DD-RSH-CAM gained 0.16 eV at +3, 0.74 eV at +2 and 0.64 eV at +1.", "At a charge of +2 the defect can capture a hole from the valence-band top, which frees 3.05 eV. Its luminescence isn't settled, since in one parabola the forces would account for under half of the relaxation within the cell (as where a bond forms or breaks, or more rarely where one k-point sets the two states' unlike orientations apart in energy). The atoms then move, by 9.3 amu^½ Å in mass-weighted distance. Any error in DD-RSH-CAM's gap passes into these energies. The two charges' structures weren't found in matching places and orientations, and copies that are alike in the crystal can differ in energy in this supercell at its one k-point. So the final state was relaxed again from its copy nearest the initial structure, and ended 0.10 eV higher.", "Where Nb has a partly filled d or f shell, its levels are less sure, since its starting structures and spins come from semilocal functionals, and a hybrid too can misplace such a shell."]}, "run_times": ["HSE06 single point, with a search for lower states, in our DFT code, 2 runs (60 atoms): 77 to 207 s each on 8 vCPUs (AMD EPYC).", "HSE06 relaxation, with a search for lower states, in our DFT code, 9 runs (60 atoms): 83 to 4,878 s each on 8 vCPUs (AMD EPYC, Intel Xeon).", "HSE06 band edges of the host in our DFT code (5 atoms): 6 s on 16 vCPUs (AMD EPYC).", "DD-RSH-CAM single point, with a search for lower states, in our DFT code, 2 runs (60 atoms): 248 to 386 s each on 8 vCPUs (AMD EPYC, Intel Xeon).", "DD-RSH-CAM relaxation, with a search for lower states, in our DFT code, 9 runs (60 atoms): 120 to 3,965 s each on 8 vCPUs (AMD EPYC, Intel Xeon).", "DD-RSH-CAM band edges of the host in our DFT code (5 atoms): 7 s on 16 vCPUs (AMD EPYC).", "HSE06 single point of a reference in our DFT code, 2 runs (1 atoms): 17 to 20 s each on 8 vCPUs (AMD EPYC).", "r²SCAN single point, with a search for lower states, in our DFT code, 3 runs (60 atoms): 36 to 67 s each on 8 vCPUs (AMD EPYC).", "r²SCAN single point of a reference in our DFT code, 2 runs (1 atoms): 3 to 5 s each on 8 vCPUs (AMD EPYC)."]}